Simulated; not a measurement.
{"formula": "PbAuAsO4", "space_group": "P2/c", "property": "relaxed structure and formation energy", "method": {"name": "r²SCAN", "program": "dft", "known_error": "On oxides and halides in our tests, it missed measured formation enthalpies by 0.07 eV per atom and volumes by 1% on average. Its competing phases and elements may have used any of our builds. Put on one zero, their energies agreed within 0.13 meV per atom in nine of ten, but about one magnetic run in fifty ended in another state."}, "notes": ["The values with spin–orbit coupling rest on a further run, with no atom moved. All the others leave it out. In our tests on four compounds of Pb, formation energies lay 0.12 eV per atom below measured enthalpies on average without the coupling, and 0.03 below with it.", "The hull is built from a list of measured and predicted phases of these elements, in the same method. Most of those were relaxed by a learned potential and then loosely by DFT, which in a few left the potential's cell as it was.", "In our tests the cohesive energies of 22 transition metals missed by 0.4 eV per atom on average, and a compound carries its elements' errors in proportion.", "Without spin–orbit coupling, which lowers free atoms of Tl, Pb, Bi and Po, the cohesive energy is too high.", "A label such as O1 counts that element's sites, in the structure's order.", "The formation energy is relative to fcc Pb, fcc Au, black As (not its usual form) and O₂ molecules.", "Our list of phases has no other structure of this formula, so none was compared.", "In our tests on compounds of Rh, Ir, Pd, Pt or Au with oxygen or a halogen, the gap in r²SCAN was typically 30 to 50% narrower than HSE06's, which may itself be too wide.", "With spin–orbit coupling a gap in r²SCAN is usually too narrow, so it needn't be nearer the real one than the gap without."], "values": {"formation_energy_eV_per_atom": -1.131, "energy_above_hull_meV_per_atom": 15, "cohesive_energy_eV_per_atom": 4.06, "band_gap_eV": 1.51, "gap_is_direct": true, "least_direct_gap_eV": 1.51, "density_g_per_cm3": 7.48, "volume_Å3_per_atom": 17.23, "magnetic_order": "none", "formation_energy_with_spin_orbit_eV_per_atom": -1.077, "band_gap_with_spin_orbit_eV": 1.26, "least_direct_gap_with_spin_orbit_eV": 1.26, "dimensions_of_bonding": 3, "is_polar": false, "nearest_neighbours_Å": {"As–O": 1.69, "Au–O": 2.04, "Pb–O": 2.38}, "neighbours": {"Pb": "6 O (2 at 2.38, 2 at 2.50 and 2 at 2.78 Å)", "Au": "2 O at 2.04 Å (180° apart) and 2 Au at 2.93 Å", "As": "4 O (2 at 1.69 and 2 at 1.71 Å) [AsO₄ tetrahedron]", "O1": "1 As at 1.69 Å and 2 Pb at 2.38 and 2.50 Å", "O2": "1 As at 1.71 Å, 1 Au at 2.04 Å (As–O–Au 119°) and 1 Pb at 2.78 Å"}, "shortest_distances_of_other_pairs_Å": {"Pb–Au": 3.95}, "lowest_mixture_of_other_formulas": [{"formula": "PbAs2O6", "space_group": "P-31m", "share_of_atoms": 0.429, "formation_energy_eV_per_atom": -1.393, "structure_is_from": "the Materials Project"}, {"formula": "Pb3(AsO4)2", "space_group": "P2_1/c", "share_of_atoms": 0.309, "formation_energy_eV_per_atom": -1.453, "structure_is_from": "the Materials Project"}, {"formula": "PbAu2O4", "space_group": "I4_1/a", "share_of_atoms": 0.167, "formation_energy_eV_per_atom": -0.591, "structure_is_from": "OQMD"}, {"formula": "Au", "share_of_atoms": 0.095}], "energy_above_that_mixture_meV_per_atom": 15}, "structure": {"cell": {"a": 4.846, "b": 8.538, "c": 5.862, "beta": 96.03}, "sites": [["Pb", "2e", 0, 0.162, 0.25], ["Au", "2b", 0.5, 0.5, 0], ["As", "2f", 0.5, 0.8374, 0.25], ["O", "4g", 0.2454, 0.0531, 0.612], ["O", "4g", 0.3664, 0.275, 0.9533]], "relaxed_in": "r²SCAN", "before_relaxation": {"source": "a calculated one from the Open Quantum Materials Database", "space_group": "P2/c", "cell": {"a": 4.884, "b": 8.15, "c": 5.848, "beta": 95.39}, "sites": [["Pb", "2e", 0, 0.1785, 0.25], ["Au", "2b", 0.5, 0.5, 0], ["As", "2f", 0.5, 0.8449, 0.25], ["O", "4g", 0.2469, 0.0459, 0.5964], ["O", "4g", 0.3328, 0.2748, 0.9408]]}}, "notes_on_the_results": {"notes": ["DFT reaches this structure both by itself and after a learned potential has taken the relaxation's first steps. No distortion of lower symmetry was looked for, except any that an order of spins or orbitals brings, so the crystal may be unstable against one.", "Through its 6 O, Pb shares edges with 2 Pb, and corners with 6 As. Through its 4 O, As shares corners with 6 Pb. That count leaves out Au.", "No moments survive from a start with parallel spins.", "The band gap is direct, at the zone-boundary point k = (0.5, 0, 0). Here k is in the reciprocal axes of the conventional cell."]}, "run_times": {"relaxation_and_ground_state": ["The learned potential PET-MAD, first guess at the structure, which DFT may not use (14 atoms): 14 s on 4 vCPUs (AMD EPYC).", "r²SCAN single point, 4 runs (14 atoms): from 9 s (24 k-points) to 28 s (168 k-points) on 4 vCPUs, summing to 63 s.", "r²SCAN relaxation (14 atoms, 40 k-points, 6 steps): 13 s on 16 vCPUs (Intel Xeon).", "r²SCAN relaxation (14 atoms, 24 k-points, 6 steps): 17 s on 4 vCPUs (Intel Xeon).", "r²SCAN single point with band energies (14 atoms, 40 k-points, bands at 110 k-points): 10 s on 16 vCPUs (Intel Xeon).", "r²SCAN single point with band energies, 2 runs (14 atoms, 40 k-points): 14 s (bands at 10 k-points) and 20 s (bands at 27 k-points) on 4 vCPUs (Intel Xeon).", "r²SCAN+SOC single point with band energies, 2 runs (14 atoms, 24 k-points): 10 s (bands at 12 k-points) and 14 s (with a search for the band edges over many further k-points) on 16 vCPUs (Intel Xeon).", "Together these used 21 vCPU-minutes."]}}